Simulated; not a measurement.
{"formula": "C12H12CdO6", "space_group": "C2/c", "property": "electric field gradients and quadrupole couplings", "method": {"name": "r²SCAN+rVV10", "program": "dft", "known_error": "In our tests on 74 crystals, 83 quadrupole couplings of various elements lay typically 10% from the measured ones, and within 25% four times in five, though small ones can be far off."}, "notes": ["The gradients are for atoms at rest. Vzz is the tensor's principal value of largest size. A coupling is the size of eQVzz/h, for the isotope's tabulated quadrupole moment Q (Stone, IAEA, INDC(NDS)-0833, 2021). A site's number counts its element's sites in the structure's order.", "Our tests had no ²H. Where water or a CH₃, NH₃ or NH₄ group turns, a measured coupling is an average, and can be far smaller.", "The remaining notes are on the crystal's structure and ground state.", "The gap in r²SCAN+rVV10 is typically 20 to 30% too narrow, by our tests."], "caution": "Some of these results are doubtful; see the notes after them.", "structure": {"cell": {"a": 11.778, "b": 5.255, "c": 18.97, "beta": 95.99}, "sites": [["Cd", "4e", 0, 0.1488, 0.25], ["H", "8f", 0.0418, 0.1838, 0.4873], ["H", "8f", 0.0557, 0.1675, 0.9151], ["H", "8f", 0.0617, 0.2902, 0.6799], ["H", "8f", 0.125, 0.5143, 0.5681], ["H", "8f", 0.1811, 0.1446, 0.7029], ["H", "8f", 0.2153, 0.2114, 0.1409], ["C", "8f", 0.1302, 0.507, 0.8295], ["C", "8f", 0.1335, 0.2116, 0.4938], ["C", "8f", 0.1464, 0.1426, 0.9109], ["C", "8f", 0.1804, 0.3993, 0.5388], ["C", "8f", 0.1953, 0.3017, 0.8675], ["C", "8f", 0.2014, 0.0578, 0.4544], ["O", "8f", 0.0247, 0.5406, 0.8371], ["O", "8f", 0.0973, 0.1236, 0.6912], ["O", "8f", 0.1794, 0.348, 0.2887]], "relaxed_in": "r²SCAN+rVV10", "starting_structure": "a measured one from the Crystallography Open Database"}, "values": {"sites": {"Cd": {"Vzz_1e21_V_per_m2": 7.81, "asymmetry": 0.04}, "H1": {"Vzz_1e21_V_per_m2": 2.88, "asymmetry": 0.07, "isotope": "2H", "quadrupole_coupling_size_MHz": 0.199, "highest_NQR_line_MHz": 0.152}, "H2": {"Vzz_1e21_V_per_m2": 2.78, "asymmetry": 0.06, "isotope": "2H", "quadrupole_coupling_size_MHz": 0.192, "highest_NQR_line_MHz": 0.147}, "H3": {"Vzz_1e21_V_per_m2": 3.21, "asymmetry": 0.13, "isotope": "2H", "quadrupole_coupling_size_MHz": 0.222, "highest_NQR_line_MHz": 0.174}, "H4": {"Vzz_1e21_V_per_m2": 2.82, "asymmetry": 0.06, "isotope": "2H", "quadrupole_coupling_size_MHz": 0.195, "highest_NQR_line_MHz": 0.149}, "H5": {"Vzz_1e21_V_per_m2": 2.83, "asymmetry": 0.13, "isotope": "2H", "quadrupole_coupling_size_MHz": 0.196, "highest_NQR_line_MHz": 0.153}, "H6": {"Vzz_1e21_V_per_m2": 2.84, "asymmetry": 0.09, "isotope": "2H", "quadrupole_coupling_size_MHz": 0.197, "highest_NQR_line_MHz": 0.152}, "C1": {"Vzz_1e21_V_per_m2": 3.76, "asymmetry": 0.45}, "C2": {"Vzz_1e21_V_per_m2": 3.02, "asymmetry": 0.24}, "C3": {"Vzz_1e21_V_per_m2": 3.83, "asymmetry": 0.32}, "C4": {"Vzz_1e21_V_per_m2": 3.06, "asymmetry": 0.11}, "C5": {"Vzz_1e21_V_per_m2": 2.24, "asymmetry": 0.73}, "C6": {"Vzz_1e21_V_per_m2": 2.82, "asymmetry": 0.27}, "O1": {"Vzz_1e21_V_per_m2": 10.3, "asymmetry": 0.97, "Vzz_axis": "towards a neighbouring C", "isotope": "17O", "quadrupole_coupling_size_MHz": 6.36, "highest_NQR_line_MHz": 1.69}, "O2": {"Vzz_1e21_V_per_m2": -12.7, "asymmetry": 0.64, "Vzz_axis": "at 84° to the line to its nearest atom, an H", "isotope": "17O", "quadrupole_coupling_size_MHz": 7.88, "highest_NQR_line_MHz": 2.21}, "O3": {"Vzz_1e21_V_per_m2": -10.4, "asymmetry": 0.81, "Vzz_axis": "at 87° to its shortest bond (to C)", "isotope": "17O", "quadrupole_coupling_size_MHz": 6.42, "highest_NQR_line_MHz": 1.75}}}, "ground_state": {"method": "r²SCAN+rVV10", "program": "dft", "energy_above_hull_meV_per_atom": 148, "magnetic_order": "none"}, "notes_on_the_results": {"notes": ["By Löwdin's projections, O1's p orbital along the axis of Vzz holds 1.45 electrons, and the two across it 1.72 each on average; O2's p orbital along the axis of Vzz holds 1.95 electrons, and the two across it 1.60 each on average; O3's p orbital along the axis of Vzz holds 1.80 electrons, and the two across it 1.53 each on average. These counts move charge from anions to cations, so they compare only between sites with like neighbours, and to about 0.03 electron. In our tests such counts followed large changes of a gradient, but not always those of about 10%.", "Where the asymmetry is near 1, Vzz's sign and axis say little.", "The remaining notes are on the crystal's structure and ground state.", "Its volume ends 7% smaller than in the measured structure from which it began. The calculation leaves out thermal and zero-point expansion."]}, "run_times": {"this_property": ["r²SCAN+rVV10 single point with electric field gradients (62 atoms, 80 k-points): 28 s on 16 vCPUs (AMD EPYC).", "r²SCAN+rVV10 single point (62 atoms, 80 k-points): 37 s on 16 vCPUs (AMD EPYC).", "Together these used 17 vCPU-minutes."]}}